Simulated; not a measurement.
{"formula": "LiCl", "space_group": "Fm-3m", "property": "the elastic constants, and the bulk, shear and Young's moduli, in a hybrid", "method": {"name": "small strains in a hybrid, starting from the crystal as relaxed in B3LYP", "program": "dft", "run_in": "B3LYP", "as_run": ["The DFT code strained the relaxed crystal in B3LYP. Its stresses are corrected for a coarse k-mesh by runs of r²SCAN."], "in_general": "The crystal is strained slightly along each independent direction, in the hybrid that relaxed it and its own magnetic order. Each cell's atoms are relaxed on a coarse k-mesh, and r²SCAN's change of stress on a fine one corrects for that, except in a magnetic or correlated insulator, or where a strain nearly closes r²SCAN's gap. The moduli are Hill's means at 0 K. The DFT code relaxes the crystal and each strained cell's atoms, and gives the stresses. Our own scripts combine them and fit the constants."}, "notes": ["The DFT code strained the relaxed crystal in B3LYP. Its stresses are corrected for a coarse k-mesh by runs of r²SCAN."], "structure": {"cell": {"a": 5.177}, "sites": [["Li", "4a", 0, 0, 0], ["Cl", "4b", 0.5, 0.5, 0.5]], "relaxed_in": "B3LYP", "starting_structure": "a measured one from the Crystallography Open Database"}, "values": {"bulk_modulus_in_GPa": 32, "shear_modulus_in_GPa": 19, "Young's_modulus_in_GPa": 47}, "notes_on_the_results": {"notes": ["Elastic constants in GPa (atoms relaxed under strains of about 1%): C₁₁ = 46.7, C₁₂ = 24.0, C₄₄ = 26.1.", "A polycrystal, by Hill's mean: bulk modulus 31.6 GPa, shear modulus 18.7 GPa, Young's modulus 46.8 GPa, Poisson's ratio 0.25.", "Held at the hybrid's lattice and not its own, and with its atoms relaxed, r²SCAN gives a bulk modulus of 29.5 GPa and a shear modulus of 20.8 GPa."]}, "run_times": {"this_calculation": ["r²SCAN relaxation in a fixed cell for the elastic constants, 3 runs (2 atoms, 8×8×8 k-mesh, 1 step): 2 to 4 s each on 4 vCPUs (AMD EPYC), summing to 10 s.", "B3LYP relaxation in a fixed cell for the elastic constants, 2 runs (2 atoms, 5×5×5 k-mesh, 1 step): 5 s each on 16 vCPUs (AMD EPYC).", "r²SCAN single point for the elastic constants, 4 runs (2 atoms): from 1 s (5×5×5 k-mesh) to 1 s (8×8×8 k-mesh) on 4 vCPUs (AMD EPYC), summing to 4 s.", "Together these used 3.6 vCPU-minutes."]}}